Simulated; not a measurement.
{"formula": "Cs2O", "space_group": "P-3m1", "property": "band gap", "method": {"name": "HSE06, without phonons or spin–orbit coupling, but for the values that name the coupling", "program": "dft", "known_error": "In our tests on 150 semiconductors to which it gave 1 to 4 eV, HSE06 missed the measured gap by 0.3 eV on average, and was up to about 1 eV too narrow in ionic ones."}, "values": {"band_gap_eV": 2.15, "gap_type": "indirect", "valence_top_at": "M", "conduction_bottom_at": "Γ", "least_direct_gap_eV": 2.79, "least_direct_gap_at": "Γ", "band_gap_with_spin_orbit_eV": 2.15}, "measured": ["Measured on Cs2O (R-3m): band gap 2.0 eV (n-type).", "Measured on Cs2O (R-3m): band gap 2.0 eV.", "Measured on Cs2O (R-3m): smallest direct gap 2.2 eV (powder, 4.2 K, optical absorption)."], "structure": {"cell": {"a": 4.107, "c": 6.661}, "sites": [["Cs", "2d", "1/3", "2/3", 0.2295], ["O", "1a", 0, 0, 0]], "relaxed_in": "r²SCAN+rVV10", "starting_structure": "a calculated one from the Open Quantum Materials Database"}, "ground_state": {"method": "r²SCAN+rVV10", "program": "dft", "energy_above_hull_meV_per_atom": 0, "band_gap_eV": 1.44, "magnetic_order": "none"}, "notes_on_the_results": {"notes": ["Spin–orbit coupling doesn't change the gap in r²SCAN on this structure, and so is taken not to change HSE06's."]}, "run_times": {"this_property": ["HSE06 single point with band energies (3 atoms, 196 k-points, bands at 4 k-points): 11 s on 16 vCPUs (Intel Xeon).", "r²SCAN single point, 2 runs (3 atoms): 4 s (144 k-points) and 5 s (450 k-points) on 4 vCPUs (Intel Xeon).", "r²SCAN single point with band energies, 2 runs (3 atoms, 144 k-points): 4 s (bands at 11 k-points) and 6 s (bands at 104 k-points) on 4 vCPUs (Intel Xeon).", "r²SCAN+SOC single point with band energies (3 atoms, 144 k-points, with a search for the band edges over many further k-points): 8 s on 4 vCPUs (Intel Xeon).", "Together these used 4.7 vCPU-minutes.", "Of these, the runs added for a study of the band edges with spin–orbit coupling (methods run: r²SCAN, r²SCAN+SOC) used 1.8 vCPU-minutes.", "A calculation may also rest on runs that weren't added for it."]}}